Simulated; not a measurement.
{"formula": "Ac3Nb2N5S2", "space_group": "I4/mmm", "property": "spin–orbit splittings at the band edges", "method": {"name": "r²SCAN with spin–orbit coupling", "program": "dft", "known_error": "In our tests on 11 semiconductors with no atom heavier than tellurium, r²SCAN's split-off energies were typically 5% under the measured ones (in Carrier and Wei, arXiv:cond-mat/0403409), while its gaps are usually too narrow, and its spin splittings have had only one test against measurement (Sakano et al., arXiv:1205.3005)."}, "notes": ["The bands, and so the gap, were made self-consistent with spin–orbit coupling, with no atom moved.", "The crystal has an inversion, which with time reversal keeps every level twofold, so no band's spins are split.", "Coordinates of k are in the reciprocal axes of the conventional cell."], "caution": "The crystal's structure or ground state is in some doubt; see the notes after the results.", "values": {"r²SCAN_gap_without_the_coupling_eV": 0.24, "r²SCAN_gap_with_the_coupling_eV": 0.24, "valence_top_at": "zone-boundary point k = (0.5, 0.5, 0)", "conduction_bottom_at": "Γ", "valence_spin_splitting_meV": 0, "valence_spin_splitting_coefficient_α_eV_Å": 0, "conduction_spin_splitting_meV": 0, "conduction_spin_splitting_coefficient_α_eV_Å": 0}, "structure": {"cell": {"a": 4.165, "c": 23.845}, "sites": [["Ac", "2a", 0, 0, 0], ["Ac", "4e", 0, 0, 0.1666], ["Nb", "4e", 0, 0, 0.4178], ["N", "2b", 0, 0, 0.5], ["N", "8g", 0, 0.5, 0.0905], ["S", "4e", 0, 0, 0.2993]], "relaxed_in": "r²SCAN", "starting_structure": "a calculated one from the Alexandria database"}, "ground_state": {"method": "r²SCAN", "program": "dft", "energy_above_hull_meV_per_atom": 0, "magnetic_order": "none"}, "notes_on_the_results": {"notes": ["Without the coupling, neither edge is a threefold level that lies clear of the other bands, so no split-off energy is given.", "The remaining notes are on the crystal's structure and ground state.", "In r²SCAN, a gap as narrow as this crystal's is often half the real one, or less."]}, "run_times": {"this_property": ["r²SCAN+SOC single point with band energies (12 atoms, 100 k-points, with a search for the band edges over many further k-points): 2.5 min on 16 vCPUs (Intel Xeon)."]}}